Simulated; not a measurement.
{"formula": "CsNiPaTe3", "space_group": "P2_1/m", "property": "plasma frequency and Fermi velocity", "method": {"name": "r²SCAN+rVV10", "program": "The DFT code and BoltzTraP2 26.3.1", "known_error": "In our tests on 28 metals, its plasma frequencies missed the measured ones by 13% in the median and were mostly too high, most of all in the magnets Fe and FeSn, at 1.7 and 2.6 times the measured."}, "notes": ["BoltzTraP2 interpolated the bands from 384 irreducible k-points. The sums over the Fermi surface are at 300 K, without spin–orbit coupling. The plasma frequency is Drude's, unscreened. All electrons are taken to have one mean free path λ, which isn't calculated. Correlations that make electrons heavier are left out.", "In reality an actinide's 5f bands are much changed by spin–orbit coupling and by correlation, which are left out, so these figures are only a rough guide wherever those bands reach the Fermi level.", "These are the figures of the magnetic order that is given, and can change much with that order.", "The remaining notes are on the crystal's structure and ground state.", "Few compounds of Pa have been made, so a missing competing phase is likelier than usual.", "DFT can miss strong correlation in the 5f bands of protactinium, so the real states at the Fermi level may be quite different."], "caution": "Some of these results are doubtful; see the notes after them.", "structure": {"cell": {"a": 10.223, "b": 4.161, "c": 10.674, "beta": 115.02}, "sites": [["Cs", "2e", 0.2362, 0.25, 0.2741], ["Ni", "2e", 0.113, 0.25, 0.6486], ["Pa", "2e", 0.7037, 0.25, 0.1656], ["Te", "2e", 0.1044, 0.25, 0.8809], ["Te", "2e", 0.5258, 0.25, 0.8436], ["Te", "2e", 0.8333, 0.25, 0.4679]], "relaxed_in": "r²SCAN+rVV10", "starting_structure": "a calculated one from the Alexandria database"}, "values": {"plasma_frequency_eV": 0.68, "rms_fermi_velocity_1e5_m_per_s": 1.34, "resistivity_times_mean_free_path_1e-16_ohm_m2": 202, "lowest_plasma_frequency_eV": 0.19, "highest_plasma_frequency_eV": 1.1, "resistivity_times_mean_free_path_along_best_axis_1e-16_ohm_m2": 89.1, "resistivity_times_mean_free_path_along_worst_axis_1e-16_ohm_m2": 892, "spin_polarisation_of_current_percent": -54}, "ground_state": {"method": "r²SCAN+rVV10", "program": "dft", "energy_above_hull_meV_per_atom": 47, "magnetic_order": "ferrimagnetic", "kind_of_order_is_decided_in_this_method": false}, "notes_on_the_results": {"notes": ["The plasma frequency is 1.10 eV along b, 0.36 along [101] and 0.19 at 2° from [10−1], with a root mean square of 0.68.", "The resistivity times λ is 89.1 × 10⁻¹⁶ Ω m² along b, 401 at 13° from [101] and 892 at 10° from [10−1], with a harmonic mean of 202.", "The mean plasma frequency is 0.33 eV for the majority spin and 0.60 eV for the minority spin, which add in squares. In these sums the two spins have 0.28 and 0.06 states per eV and atom, with root-mean-square velocities of 0.71 and 2.80 × 10⁵ m/s. With one relaxation time, the current's spin polarisation is 54%, in favour of the minority spin.", "A plasma frequency under 0.2 eV may be mostly the k-mesh's noise.", "The remaining notes are on the crystal's structure and ground state.", "DFT often gives a metal weak moments that the real one lacks, so this one's may not be real.", "Spin–orbit coupling takes the ground state's density of states at the Fermi level from 0.34 to 0.51 per eV per atom. So large a change may come from a sharp peak, and is then unreliable.", "Spin–orbit coupling takes the ground state's largest spin moment from 0.29 to 0.18 μB."]}, "run_times": {"this_property": ["r²SCAN+rVV10 single point with band energies, 5 runs (12 atoms, 288 k-points, spin-polarised): from 68 s (bands at 144 k-points) to 3.2 min (bands at 320 k-points) on 16 vCPUs (Intel Xeon), summing to 10 min.", "BoltzTraP2, band interpolation and Boltzmann transport, 3 runs (12 atoms, 15 bands): from 3 s (56 irreducible k-points) to 4 s (384 irreducible k-points) on 4 vCPUs (Intel Xeon), summing to 10 s.", "Together these used 2.8 vCPU-hours."]}}